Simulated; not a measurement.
{"material": "amorphous Y₀.₉Mg₀.₁O₁.₄₅ on 4H-SiC", "family": "amorphous insulators on GaN and silicon carbide", "design": {"channel": "4H-SiC", "host": "Y", "guest": "Mg", "share": 0.1, "nitrogen": 0}, "what": "one periodic stack of partly crystallised Y₀.₉Mg₀.₁O₁.₄₅ and 4H-SiC(0001), with two interfaces", "formula": "Mg4Y34C120H24O67Si120", "method": "Quenched from the melt with the learned potential PET-MAD, and partly relaxed in r²SCAN with the channel's inner planes held. The barriers use this stack's line-up, HSE06 edges for the channel, and dielectric-dependent PBE0 edges for the vibrating glass. The channel is two mirrored halves, whose backs are capped with hydrogen and face each other across a gap.", "check_against_measurements": {"summary": "Barriers for holes were compared with 18 photoemission values from three groups, mostly of simple oxides on GaN. A change of insulator within one group's values was 0.63 eV off, against 1.03 eV for predicting no change, but among the metal oxides alone it was hardly better than predicting no change. Barriers for electrons failed the same check (1.6 eV off, no better than no change), and oxynitrides, the interface's own dipole and the other properties are unchecked.", "properties": {"barrier for holes": {"bar": "missed, with an error in a change of 0.63 eV, where 0.5 was allowed and predicting no change gives 1.03", "least_change_taken_as_resolved": "0.65 eV"}}, "failed": {"barrier for electrons": "an error in a change of 1.63 eV, against a bar of 0.50 and 1.60 for predicting no change"}}, "known_limit": "Against 12 measured cases on GaN and SiC, ten of this method's conduction edges were within about 0.8 eV, as often high as low. MgO's was about 3 eV too low, and that of an oxide of Al and Ti 1.5 eV too high. So a change in the barrier for electrons between insulators was no better than predicting none.", "caveats": ["By our own rule, a cell is partly crystallised if its cations' strongest Bragg peak is over half a perfect crystal's. Glassy ones have 0.15 to 0.4 of it, and some lie between.", "The hybrid's gaps of these glasses can miss those of real films by about 2 eV either way. Silica's is 9.9 eV against a measured 8.9 (Afanas'ev and Stesmans, 2000), and MgO's barriers on GaN are 2.3 eV for holes and 0.1 for electrons, against a measured 1.2 and 2.8 (Supardan and colleagues, 2019)."], "quench_ps": 13.8, "partly_crystallised": true, "strongest_bragg_peak_of_the_cations": 0.737, "barriers_ev": {"electrons": 0.203, "holes": 2.187}, "r2scan_gap_at_one_k_point_ev": 1.867, "largest_force_left_ev_angstrom": 0.05, "structure_from_learned_potential": {"lattice_angstrom": [[9.228, 5.328, 0.0], [-9.228, 5.328, 0.0], [0.0, 0.0, 44.789]], "sites_fractional": [["Si", 0.0005, 0.5014, 0.6116], ["Si", 0.1672, 0.8341, 0.6119], ["Si", 0.0026, 0.0017, 0.6119], ["Si", 0.1712, 0.3368, 0.6113], ["Si", 0.3317, 0.6714, 0.6123], ["Si", 0.3352, 0.1635, 0.6127], ["Si", 0.5005, 0.4983, 0.6107], ["Si", 0.6638, 0.8313, 0.6135], ["Si", 0.5037, 0.0019, 0.6122], ["Si", 0.6683, 0.332, 0.612], ["Si", 0.8334, 0.6677, 0.6115], ["Si", 0.8387, 0.1692, 0.6127], ["C", 0.1654, 0.6676, 0.5976], ["C", 0.3352, 0.9991, 0.598], ["C", 0.1696, 0.168, 0.5983], ["C", 0.3356, 0.5041, 0.598], ["C", 0.5008, 0.8344, 0.5984], ["C", 0.5006, 0.3311, 0.5981], ["C", 0.6667, 0.6671, 0.598], ["C", 0.8332, 0.9992, 0.5991], ["C", 0.6708, 0.1674, 0.5981], ["C", 0.8334, 0.5006, 0.598], ["C", 0.0007, 0.8345, 0.598], ["C", 0.003, 0.3352, 0.598], ["Si", 0.1665, 0.6669, 0.5556], ["Si", 0.3337, 0.9998, 0.5558], ["Si", 0.1672, 0.1668, 0.5558], ["Si", 0.3336, 0.501, 0.5556], ["Si", 0.5002, 0.8335, 0.556], ["Si", 0.4999, 0.3325, 0.5557], ["Si", 0.6667, 0.667, 0.5557], ["Si", 0.8329, 0.9997, 0.5562], ["Si", 0.6674, 0.1667, 0.5559], ["Si", 0.8332, 0.5001, 0.5557], ["Si", 0.0001, 0.8335, 0.5557], ["Si", 0.0003, 0.3335, 0.5557], ["C", 0.1667, 0.5, 0.5417], ["C", 0.3333, 0.8333, 0.5417], ["C", 0.1667, 1.0, 0.5417], ["C", 0.3333, 0.3333, 0.5417], ["C", 0.5, 0.6667, 0.5417], ["C", 0.5, 0.1667, 0.5417], ["C", 0.6667, 0.5, 0.5417], ["C", 0.8333, 0.8333, 0.5417], ["C", 0.6667, 1.0, 0.5417], ["C", 0.8333, 0.3333, 0.5417], ["C", 0.0, 0.6667, 0.5417], ["C", 0.0, 0.1667, 0.5417], ["Si", 0.1667, 0.5, 0.4994], ["Si", 0.3333, 0.8333, 0.4994], ["Si", 0.1667, 1.0, 0.4994], ["Si", 0.3333, 0.3333, 0.4994], ["Si", 0.5, 0.6667, 0.4994], ["Si", 0.5, 0.1667, 0.4994], ["Si", 0.6667, 0.5, 0.4994], ["Si", 0.8333, 0.8333, 0.4994], ["Si", 0.6667, 1.0, 0.4994], ["Si", 0.8333, 0.3333, 0.4994], ["Si", 0.0, 0.6667, 0.4994], ["Si", 0.0, 0.1667, 0.4994], ["C", 0.1667, 0.6667, 0.4853], ["C", 0.3333, 0.0, 0.4853], ["C", 0.1667, 0.1667, 0.4853], ["C", 0.3333, 0.5, 0.4853], ["C", 0.5, 0.8333, 0.4853], ["C", 0.5, 0.3333, 0.4853], ["C", 0.6667, 0.6667, 0.4853], ["C", 0.8333, 0.0, 0.4853], ["C", 0.6667, 0.1667, 0.4853], ["C", 0.8333, 0.5, 0.4853], ["C", 0.0, 0.8333, 0.4853], ["C", 0.0, 0.3333, 0.4853], ["Si", 0.1667, 0.6667, 0.4432], ["Si", 0.3333, 0.0, 0.4432], ["Si", 0.1667, 0.1667, 0.4432], ["Si", 0.3333, 0.5, 0.4432], ["Si", 0.5, 0.8333, 0.4432], ["Si", 0.5, 0.3333, 0.4432], ["Si", 0.6667, 0.6667, 0.4432], ["Si", 0.8333, 0.0, 0.4432], ["Si", 0.6667, 0.1667, 0.4432], ["Si", 0.8333, 0.5, 0.4432], ["Si", 0.0, 0.8333, 0.4432], ["Si", 0.0, 0.3333, 0.4432], ["C", 1.0, 0.5, 0.4293], ["C", 0.1667, 0.8333, 0.4293], ["C", 0.0, 0.0, 0.4293], ["C", 0.1667, 0.3333, 0.4293], ["C", 0.3333, 0.6667, 0.4293], ["C", 0.3333, 0.1667, 0.4293], ["C", 0.5, 0.5, 0.4293], ["C", 0.6667, 0.8333, 0.4293], ["C", 0.5, 1.0, 0.4293], ["C", 0.6667, 0.3333, 0.4293], ["C", 0.8333, 0.6667, 0.4293], ["C", 0.8333, 0.1667, 0.4293], ["Si", 1.0, 0.5, 0.387], ["Si", 0.1667, 0.8333, 0.387], ["Si", 0.0, 0.0, 0.387], ["Si", 0.1667, 0.3333, 0.387], ["Si", 0.3333, 0.6667, 0.387], ["Si", 0.3333, 0.1667, 0.387], ["Si", 0.5, 0.5, 0.387], ["Si", 0.6667, 0.8333, 0.387], ["Si", 0.5, 1.0, 0.387], ["Si", 0.6667, 0.3333, 0.387], ["Si", 0.8333, 0.6667, 0.387], ["Si", 0.8333, 0.1667, 0.387], ["C", 0.1667, 0.6667, 0.3729], ["C", 0.3333, 0.0, 0.3729], ["C", 0.1667, 0.1667, 0.3729], ["C", 0.3333, 0.5, 0.3729], ["C", 0.5, 0.8333, 0.3729], ["C", 0.5, 0.3333, 0.3729], ["C", 0.6667, 0.6667, 0.3729], ["C", 0.8333, 0.0, 0.3729], ["C", 0.6667, 0.1667, 0.3729], ["C", 0.8333, 0.5, 0.3729], ["C", 0.0, 0.8333, 0.3729], ["C", 0.0, 0.3333, 0.3729], ["H", 0.1667, 0.6667, 0.349], ["H", 0.3333, 0.0, 0.349], ["H", 0.1667, 0.1667, 0.349], ["H", 0.3333, 0.5, 0.349], ["H", 0.5, 0.8333, 0.349], ["H", 0.5, 0.3333, 0.349], ["H", 0.6667, 0.6667, 0.349], ["H", 0.8333, 0.0, 0.349], ["H", 0.6667, 0.1667, 0.349], ["H", 0.8333, 0.5, 0.349], ["H", 0.0, 0.8333, 0.349], ["H", 0.0, 0.3333, 0.349], ["Si", 0.9967, 0.505, 0.9983], ["Si", 0.1621, 0.8346, 0.9998], ["Si", 0.0015, 0.0009, 0.9997], ["Si", 0.1657, 0.3375, 0.9984], ["Si", 0.3298, 0.6691, 0.9979], ["Si", 0.3366, 0.1691, 0.9984], ["Si", 0.4975, 0.5047, 0.9996], ["Si", 0.6663, 0.8347, 0.0047], ["Si", 0.5024, 0.0056, 0.9989], ["Si", 0.6678, 0.336, 0.9997], ["Si", 0.8303, 0.6708, 0.9999], ["Si", 0.8339, 0.1645, 0.9997], ["C", 0.1646, 0.6687, 0.0136], ["C", 0.3335, 0.0015, 0.0133], ["C", 0.1683, 0.17, 0.0128], ["C", 0.3305, 0.5032, 0.0135], ["C", 0.4983, 0.8358, 0.0131], ["C", 0.5002, 0.3362, 0.0134], ["C", 0.6645, 0.6678, 0.0151], ["C", 0.8351, 0.0007, 0.0148], ["C", 0.6685, 0.1688, 0.0139], ["C", 0.8319, 0.5037, 0.0137], ["C", 0.9979, 0.835, 0.0146], ["C", 0.9982, 0.3358, 0.0128], ["Si", 0.1661, 0.6666, 0.0556], ["Si", 0.3334, 0.0005, 0.0556], ["Si", 0.1675, 0.1676, 0.0555], ["Si", 0.3322, 0.5003, 0.0556], ["Si", 0.499, 0.8335, 0.0562], ["Si", 0.4996, 0.3335, 0.0557], ["Si", 0.6663, 0.6664, 0.0569], ["Si", 0.834, 0.0002, 0.0569], ["Si", 0.667, 0.1673, 0.056], ["Si", 0.8334, 0.5007, 0.0558], ["Si", 0.9999, 0.8336, 0.0562], ["Si", 0.9999, 0.3343, 0.0554], ["C", 0.1667, 0.5, 0.0701], ["C", 0.3333, 0.8333, 0.0701], ["C", 0.1667, 1.0, 0.0701], ["C", 0.3333, 0.3333, 0.0701], ["C", 0.5, 0.6667, 0.0701], ["C", 0.5, 0.1667, 0.0701], ["C", 0.6667, 0.5, 0.0701], ["C", 0.8333, 0.8333, 0.0701], ["C", 0.6667, 1.0, 0.0701], ["C", 0.8333, 0.3333, 0.0701], ["C", 0.0, 0.6667, 0.0701], ["C", 0.0, 0.1667, 0.0701], ["Si", 0.1667, 0.5, 0.1124], ["Si", 0.3333, 0.8333, 0.1124], ["Si", 0.1667, 1.0, 0.1124], ["Si", 0.3333, 0.3333, 0.1124], ["Si", 0.5, 0.6667, 0.1124], ["Si", 0.5, 0.1667, 0.1124], ["Si", 0.6667, 0.5, 0.1124], ["Si", 0.8333, 0.8333, 0.1124], ["Si", 0.6667, 1.0, 0.1124], ["Si", 0.8333, 0.3333, 0.1124], ["Si", 0.0, 0.6667, 0.1124], ["Si", 0.0, 0.1667, 0.1124], ["C", 0.1667, 0.6667, 0.1265], ["C", 0.3333, 0.0, 0.1265], ["C", 0.1667, 0.1667, 0.1265], ["C", 0.3333, 0.5, 0.1265], ["C", 0.5, 0.8333, 0.1265], ["C", 0.5, 0.3333, 0.1265], ["C", 0.6667, 0.6667, 0.1265], ["C", 0.8333, 0.0, 0.1265], ["C", 0.6667, 0.1667, 0.1265], ["C", 0.8333, 0.5, 0.1265], ["C", 0.0, 0.8333, 0.1265], ["C", 0.0, 0.3333, 0.1265], ["Si", 0.1667, 0.6667, 0.1687], ["Si", 0.3333, 0.0, 0.1687], ["Si", 0.1667, 0.1667, 0.1687], ["Si", 0.3333, 0.5, 0.1687], ["Si", 0.5, 0.8333, 0.1687], ["Si", 0.5, 0.3333, 0.1687], ["Si", 0.6667, 0.6667, 0.1687], ["Si", 0.8333, 0.0, 0.1687], ["Si", 0.6667, 0.1667, 0.1687], ["Si", 0.8333, 0.5, 0.1687], ["Si", 0.0, 0.8333, 0.1687], ["Si", 0.0, 0.3333, 0.1687], ["C", 1.0, 0.5, 0.1826], ["C", 0.1667, 0.8333, 0.1826], ["C", 0.0, 0.0, 0.1826], ["C", 0.1667, 0.3333, 0.1826], ["C", 0.3333, 0.6667, 0.1826], ["C", 0.3333, 0.1667, 0.1826], ["C", 0.5, 0.5, 0.1826], ["C", 0.6667, 0.8333, 0.1826], ["C", 0.5, 1.0, 0.1826], ["C", 0.6667, 0.3333, 0.1826], ["C", 0.8333, 0.6667, 0.1826], ["C", 0.8333, 0.1667, 0.1826], ["Si", 1.0, 0.5, 0.2249], ["Si", 0.1667, 0.8333, 0.2249], ["Si", 0.0, 0.0, 0.2249], ["Si", 0.1667, 0.3333, 0.2249], ["Si", 0.3333, 0.6667, 0.2249], ["Si", 0.3333, 0.1667, 0.2249], ["Si", 0.5, 0.5, 0.2249], ["Si", 0.6667, 0.8333, 0.2249], ["Si", 0.5, 1.0, 0.2249], ["Si", 0.6667, 0.3333, 0.2249], ["Si", 0.8333, 0.6667, 0.2249], ["Si", 0.8333, 0.1667, 0.2249], ["C", 0.1667, 0.6667, 0.2389], ["C", 0.3333, 0.0, 0.2389], ["C", 0.1667, 0.1667, 0.2389], ["C", 0.3333, 0.5, 0.2389], ["C", 0.5, 0.8333, 0.2389], ["C", 0.5, 0.3333, 0.2389], ["C", 0.6667, 0.6667, 0.2389], ["C", 0.8333, 0.0, 0.2389], ["C", 0.6667, 0.1667, 0.2389], ["C", 0.8333, 0.5, 0.2389], ["C", 0.0, 0.8333, 0.2389], ["C", 0.0, 0.3333, 0.2389], ["H", 0.1667, 0.6667, 0.2628], ["H", 0.3333, 0.0, 0.2628], ["H", 0.1667, 0.1667, 0.2628], ["H", 0.3333, 0.5, 0.2628], ["H", 0.5, 0.8333, 0.2628], ["H", 0.5, 0.3333, 0.2628], ["H", 0.6667, 0.6667, 0.2628], ["H", 0.8333, 0.0, 0.2628], ["H", 0.6667, 0.1667, 0.2628], ["H", 0.8333, 0.5, 0.2628], ["H", 0.0, 0.8333, 0.2628], ["H", 0.0, 0.3333, 0.2628], ["O", 0.735, 0.5282, 0.9027], ["Y", 0.0255, 0.362, 0.6807], ["O", 0.1963, 0.7053, 0.8119], ["O", 0.9766, 0.1046, 0.9042], ["O", 0.3317, 0.1494, 0.6493], ["O", 0.3938, 0.1745, 0.8198], ["O", 0.6767, 0.2034, 0.7666], ["Y", 0.1844, 0.1724, 0.6801], ["O", 0.5113, 0.0102, 0.6487], ["O", 0.167, 0.7165, 0.9121], ["O", 0.9678, 0.7567, 0.7652], ["O", 0.5247, 0.0166, 0.714], ["O", 0.0002, 0.0203, 0.7111], ["O", 0.8548, 0.807, 0.9028], ["Y", 0.39, 0.5634, 0.6769], ["Y", 0.5574, 0.4068, 0.8103], ["Y", 0.9999, 0.271, 0.8706], ["Y", 0.8067, 0.9359, 0.933], ["Y", 0.6035, 0.9493, 0.8604], ["O", 0.1819, 0.3447, 0.6482], ["O", 0.5043, 0.5191, 0.9641], ["O", 0.9929, 0.5152, 0.9618], ["Y", 0.1719, 0.172, 0.9325], ["O", 0.0083, 0.0046, 0.6489], ["O", 0.8672, 0.2107, 0.7136], ["Mg", 0.3532, 0.4581, 0.8717], ["O", 0.1627, 0.3427, 0.9617], ["Y", 0.1388, 0.6576, 0.7519], ["O", 0.3318, 0.9834, 0.7673], ["O", 0.8205, 0.6802, 0.9641], ["O", 0.8324, 0.6697, 0.6486], ["O", 0.3141, 0.1238, 0.7105], ["O", 0.1686, 0.2, 0.7593], ["O", 0.6856, 0.808, 0.7579], ["Y", 0.6818, 0.1641, 0.6806], ["Y", 0.3384, 0.9647, 0.682], ["O", 0.2199, 0.3804, 0.7045], ["O", 0.8481, 0.089, 0.7764], ["Y", 0.3473, 0.4324, 0.7487], ["O", 0.3531, 0.3452, 0.9072], ["Mg", 0.3696, 0.972, 0.8109], ["O", 0.5472, 0.4131, 0.7604], ["O", 0.7314, 0.6563, 0.8113], ["O", 0.3665, 0.445, 0.8009], ["Y", 0.4962, 0.1942, 0.7433], ["Y", 0.0113, 0.6697, 0.6807], ["O", 0.3241, 0.6252, 0.7582], ["Y", 0.6117, 0.97, 0.7583], ["Y", 0.3803, 0.6589, 0.8074], ["O", 0.7861, 0.9012, 0.8505], ["Y", 0.7083, 0.186, 0.9323], ["O", 0.0455, 0.3101, 0.8222], ["O", 0.6787, 0.3359, 0.71], ["O", 0.6583, 0.8216, 0.6503], ["O", 0.3788, 0.9365, 0.8576], ["Y", 0.9473, 0.6518, 0.8102], ["O", 0.1686, 0.8164, 0.7134], ["O", 0.4993, 0.4916, 0.6476], ["Mg", 0.9737, 0.1459, 0.7407], ["O", 0.3226, 0.6753, 0.9618], ["Y", 0.6919, 0.6663, 0.8655], ["O", 0.8294, 0.1374, 0.9639], ["O", 0.9985, 0.003, 0.9634], ["Y", 0.8177, 0.8958, 0.8023], ["Y", 0.1379, 0.97, 0.7461], ["O", 0.8527, 0.1809, 0.6495], ["O", 0.5533, 0.2125, 0.9016], ["O", 0.67, 0.3313, 0.9633], ["O", 0.3435, 0.1689, 0.9615], ["O", 0.6702, 0.3291, 0.6486], ["Y", 0.1952, 0.7118, 0.8644], ["O", 0.5297, 0.4253, 0.8584], ["O", 0.6498, 0.977, 0.9085], ["O", 0.5329, 0.9007, 0.8051], ["O", 0.9477, 0.4782, 0.7733], ["O", 0.9989, 0.5033, 0.6484], ["Y", 0.8441, 0.2755, 0.8035], ["O", 0.1646, 0.8325, 0.6486], ["Y", 0.7277, 0.6403, 0.7485], ["Y", 0.8366, 0.8629, 0.6793], ["O", 0.9939, 0.7221, 0.8581], ["O", 0.0169, 0.5152, 0.7123], ["O", 0.3245, 0.6784, 0.6487], ["O", 0.1822, 0.2053, 0.8593], ["O", 0.7633, 0.1815, 0.8504], ["Y", 0.3735, 0.1738, 0.8702], ["O", 0.5087, 0.0133, 0.9626], ["O", 0.8304, 0.6795, 0.7042], ["O", 0.2057, 0.0134, 0.9024], ["O", 0.1487, 0.8376, 0.9636], ["Y", 0.6532, 0.4827, 0.6798], ["O", 0.0379, 0.9699, 0.8156], ["O", 0.1891, 0.494, 0.8808], ["O", 0.8953, 0.3585, 0.903], ["Mg", 0.8398, 0.3598, 0.7375], ["Y", 0.0156, 0.956, 0.8688], ["Y", 0.1773, 0.213, 0.8102], ["O", 0.5325, 0.5567, 0.7107], ["Y", 0.9404, 0.6744, 0.9271], ["O", 0.4816, 0.6752, 0.856], ["Y", 0.32, 0.9312, 0.9323], ["Y", 0.7391, 0.3677, 0.8723], ["O", 0.7774, 0.4302, 0.8248], ["Y", 0.5468, 0.3978, 0.9327], ["Y", 0.1578, 0.5167, 0.9318]]}, "structure_after_r2scan": {"lattice_angstrom": [[9.228, 5.328, 0.0], [-9.228, 5.328, 0.0], [0.0, 0.0, 44.789]], "sites_fractional": [["Si", 0.0004, 0.4996, 0.6115], ["Si", 0.1662, 0.8321, 0.6118], ["Si", 0.0014, 0.9998, 0.6118], ["Si", 0.171, 0.3348, 0.6114], ["Si", 0.332, 0.6701, 0.6127], ["Si", 0.335, 0.1622, 0.6126], ["Si", 0.5008, 0.4972, 0.6107], ["Si", 0.6641, 0.8308, 0.6133], ["Si", 0.5031, 0.0002, 0.6119], ["Si", 0.6682, 0.3305, 0.6119], ["Si", 0.8331, 0.6658, 0.6114], ["Si", 0.8379, 0.1674, 0.6124], ["C", 0.1657, 0.6662, 0.5977], ["C", 0.3344, 0.9976, 0.598], ["C", 0.169, 0.1664, 0.5983], ["C", 0.3355, 0.5027, 0.5982], ["C", 0.5004, 0.8329, 0.5983], ["C", 0.5004, 0.33, 0.5981], ["C", 0.6667, 0.6659, 0.598], ["C", 0.8332, 0.9983, 0.5988], ["C", 0.6701, 0.1661, 0.598], ["C", 0.8335, 0.4992, 0.598], ["C", 0.0002, 0.833, 0.598], ["C", 0.003, 0.3338, 0.598], ["Si", 0.1666, 0.6667, 0.5557], ["Si", 0.3335, 0.9994, 0.5558], ["Si", 0.1671, 0.1665, 0.5559], ["Si", 0.3336, 0.5008, 0.5558], ["Si", 0.5001, 0.8331, 0.556], ["Si", 0.4998, 0.3322, 0.5558], ["Si", 0.6667, 0.6668, 0.5558], ["Si", 0.8328, 0.9994, 0.5562], ["Si", 0.6674, 0.1664, 0.5558], ["Si", 0.8332, 0.4998, 0.5558], ["Si", 0.9999, 0.8332, 0.5557], ["Si", 0.0004, 0.3333, 0.5558], ["C", 0.1667, 0.5, 0.5417], ["C", 0.3333, 0.8333, 0.5417], ["C", 0.1667, 1.0, 0.5417], ["C", 0.3333, 0.3333, 0.5417], ["C", 0.5, 0.6667, 0.5417], ["C", 0.5, 0.1667, 0.5417], ["C", 0.6667, 0.5, 0.5417], ["C", 0.8333, 0.8333, 0.5417], ["C", 0.6667, 1.0, 0.5417], ["C", 0.8333, 0.3333, 0.5417], ["C", 0.0, 0.6667, 0.5417], ["C", 0.0, 0.1667, 0.5417], ["Si", 0.1667, 0.5, 0.4994], ["Si", 0.3333, 0.8333, 0.4994], ["Si", 0.1667, 1.0, 0.4994], ["Si", 0.3333, 0.3333, 0.4994], ["Si", 0.5, 0.6667, 0.4994], ["Si", 0.5, 0.1667, 0.4994], ["Si", 0.6667, 0.5, 0.4994], ["Si", 0.8333, 0.8333, 0.4994], ["Si", 0.6667, 1.0, 0.4994], ["Si", 0.8333, 0.3333, 0.4994], ["Si", 0.0, 0.6667, 0.4994], ["Si", 0.0, 0.1667, 0.4994], ["C", 0.1667, 0.6667, 0.4853], ["C", 0.3333, 0.0, 0.4853], ["C", 0.1667, 0.1667, 0.4853], ["C", 0.3333, 0.5, 0.4853], ["C", 0.5, 0.8333, 0.4853], ["C", 0.5, 0.3333, 0.4853], ["C", 0.6667, 0.6667, 0.4853], ["C", 0.8333, 0.0, 0.4853], ["C", 0.6667, 0.1667, 0.4853], ["C", 0.8333, 0.5, 0.4853], ["C", 0.0, 0.8333, 0.4853], ["C", 0.0, 0.3333, 0.4853], ["Si", 0.1667, 0.6667, 0.4432], ["Si", 0.3333, 0.0, 0.4432], ["Si", 0.1667, 0.1667, 0.4432], ["Si", 0.3333, 0.5, 0.4432], ["Si", 0.5, 0.8333, 0.4432], ["Si", 0.5, 0.3333, 0.4432], ["Si", 0.6667, 0.6667, 0.4432], ["Si", 0.8333, 0.0, 0.4432], ["Si", 0.6667, 0.1667, 0.4432], ["Si", 0.8333, 0.5, 0.4432], ["Si", 0.0, 0.8333, 0.4432], ["Si", 0.0, 0.3333, 0.4432], ["C", 1.0, 0.5, 0.4293], ["C", 0.1667, 0.8333, 0.4293], ["C", 0.0, 0.0, 0.4293], ["C", 0.1667, 0.3333, 0.4293], ["C", 0.3333, 0.6667, 0.4293], ["C", 0.3333, 0.1667, 0.4293], ["C", 0.5, 0.5, 0.4293], ["C", 0.6667, 0.8333, 0.4293], ["C", 0.5, 1.0, 0.4293], ["C", 0.6667, 0.3333, 0.4293], ["C", 0.8333, 0.6667, 0.4293], ["C", 0.8333, 0.1667, 0.4293], ["Si", 1.0, 0.5, 0.387], ["Si", 0.1667, 0.8333, 0.387], ["Si", 0.0, 0.0, 0.387], ["Si", 0.1667, 0.3333, 0.387], ["Si", 0.3333, 0.6667, 0.387], ["Si", 0.3333, 0.1667, 0.387], ["Si", 0.5, 0.5, 0.387], ["Si", 0.6667, 0.8333, 0.387], ["Si", 0.5, 1.0, 0.387], ["Si", 0.6667, 0.3333, 0.387], ["Si", 0.8333, 0.6667, 0.387], ["Si", 0.8333, 0.1667, 0.387], ["C", 0.1667, 0.6667, 0.3729], ["C", 0.3333, 0.0, 0.3729], ["C", 0.1667, 0.1667, 0.3729], ["C", 0.3333, 0.5, 0.3729], ["C", 0.5, 0.8333, 0.3729], ["C", 0.5, 0.3333, 0.3729], ["C", 0.6667, 0.6667, 0.3729], ["C", 0.8333, 0.0, 0.3729], ["C", 0.6667, 0.1667, 0.3729], ["C", 0.8333, 0.5, 0.3729], ["C", 0.0, 0.8333, 0.3729], ["C", 0.0, 0.3333, 0.3729], ["H", 0.1667, 0.6667, 0.349], ["H", 0.3333, 0.0, 0.349], ["H", 0.1667, 0.1667, 0.349], ["H", 0.3333, 0.5, 0.349], ["H", 0.5, 0.8333, 0.349], ["H", 0.5, 0.3333, 0.349], ["H", 0.6667, 0.6667, 0.349], ["H", 0.8333, 0.0, 0.349], ["H", 0.6667, 0.1667, 0.349], ["H", 0.8333, 0.5, 0.349], ["H", 0.0, 0.8333, 0.349], ["H", 0.0, 0.3333, 0.349], ["Si", 0.9963, 0.5029, 0.9984], ["Si", 0.1617, 0.8328, 0.9997], ["Si", 0.0014, 0.9987, 0.9998], ["Si", 0.1645, 0.3347, 0.9984], ["Si", 0.3282, 0.6658, 0.9978], ["Si", 0.3359, 0.1677, 0.9986], ["Si", 0.4962, 0.502, 0.9995], ["Si", 0.6642, 0.8323, 0.009], ["Si", 0.5008, 0.0042, 0.9989], ["Si", 0.6676, 0.3344, 0.9996], ["Si", 0.8309, 0.6701, 0.9999], ["Si", 0.8319, 0.1624, 0.9997], ["C", 0.1644, 0.6671, 0.0135], ["C", 0.3325, 0.9998, 0.0133], ["C", 0.1674, 0.1682, 0.0128], ["C", 0.3299, 0.501, 0.0133], ["C", 0.4969, 0.8338, 0.013], ["C", 0.5001, 0.3349, 0.0133], ["C", 0.6636, 0.6656, 0.0151], ["C", 0.8342, 0.9987, 0.0149], ["C", 0.6673, 0.167, 0.0138], ["C", 0.8315, 0.5025, 0.0135], ["C", 0.9979, 0.8335, 0.0146], ["C", 0.9972, 0.3335, 0.0126], ["Si", 0.1657, 0.666, 0.0555], ["Si", 0.3332, 0.0004, 0.0556], ["Si", 0.1676, 0.1671, 0.0554], ["Si", 0.3317, 0.4995, 0.0555], ["Si", 0.4983, 0.833, 0.0567], ["Si", 0.4994, 0.3331, 0.0556], ["Si", 0.6663, 0.6657, 0.0573], ["Si", 0.8342, 0.0, 0.0573], ["Si", 0.6667, 0.1673, 0.0559], ["Si", 0.8336, 0.5006, 0.0557], ["Si", 0.0001, 0.8332, 0.0562], ["Si", 0.9995, 0.334, 0.0553], ["C", 0.1667, 0.5, 0.0701], ["C", 0.3333, 0.8333, 0.0701], ["C", 0.1667, 1.0, 0.0701], ["C", 0.3333, 0.3333, 0.0701], ["C", 0.5, 0.6667, 0.0701], ["C", 0.5, 0.1667, 0.0701], ["C", 0.6667, 0.5, 0.0701], ["C", 0.8333, 0.8333, 0.0701], ["C", 0.6667, 1.0, 0.0701], ["C", 0.8333, 0.3333, 0.0701], ["C", 0.0, 0.6667, 0.0701], ["C", 0.0, 0.1667, 0.0701], ["Si", 0.1667, 0.5, 0.1124], ["Si", 0.3333, 0.8333, 0.1124], ["Si", 0.1667, 1.0, 0.1124], ["Si", 0.3333, 0.3333, 0.1124], ["Si", 0.5, 0.6667, 0.1124], ["Si", 0.5, 0.1667, 0.1124], ["Si", 0.6667, 0.5, 0.1124], ["Si", 0.8333, 0.8333, 0.1124], ["Si", 0.6667, 1.0, 0.1124], ["Si", 0.8333, 0.3333, 0.1124], ["Si", 0.0, 0.6667, 0.1124], ["Si", 0.0, 0.1667, 0.1124], ["C", 0.1667, 0.6667, 0.1265], ["C", 0.3333, 0.0, 0.1265], ["C", 0.1667, 0.1667, 0.1265], ["C", 0.3333, 0.5, 0.1265], ["C", 0.5, 0.8333, 0.1265], ["C", 0.5, 0.3333, 0.1265], ["C", 0.6667, 0.6667, 0.1265], ["C", 0.8333, 0.0, 0.1265], ["C", 0.6667, 0.1667, 0.1265], ["C", 0.8333, 0.5, 0.1265], ["C", 0.0, 0.8333, 0.1265], ["C", 0.0, 0.3333, 0.1265], ["Si", 0.1667, 0.6667, 0.1687], ["Si", 0.3333, 0.0, 0.1687], ["Si", 0.1667, 0.1667, 0.1687], ["Si", 0.3333, 0.5, 0.1687], ["Si", 0.5, 0.8333, 0.1687], ["Si", 0.5, 0.3333, 0.1687], ["Si", 0.6667, 0.6667, 0.1687], ["Si", 0.8333, 0.0, 0.1687], ["Si", 0.6667, 0.1667, 0.1687], ["Si", 0.8333, 0.5, 0.1687], ["Si", 0.0, 0.8333, 0.1687], ["Si", 0.0, 0.3333, 0.1687], ["C", 1.0, 0.5, 0.1826], ["C", 0.1667, 0.8333, 0.1826], ["C", 0.0, 0.0, 0.1826], ["C", 0.1667, 0.3333, 0.1826], ["C", 0.3333, 0.6667, 0.1826], ["C", 0.3333, 0.1667, 0.1826], ["C", 0.5, 0.5, 0.1826], ["C", 0.6667, 0.8333, 0.1826], ["C", 0.5, 1.0, 0.1826], ["C", 0.6667, 0.3333, 0.1826], ["C", 0.8333, 0.6667, 0.1826], ["C", 0.8333, 0.1667, 0.1826], ["Si", 1.0, 0.5, 0.2249], ["Si", 0.1667, 0.8333, 0.2249], ["Si", 0.0, 0.0, 0.2249], ["Si", 0.1667, 0.3333, 0.2249], ["Si", 0.3333, 0.6667, 0.2249], ["Si", 0.3333, 0.1667, 0.2249], ["Si", 0.5, 0.5, 0.2249], ["Si", 0.6667, 0.8333, 0.2249], ["Si", 0.5, 1.0, 0.2249], ["Si", 0.6667, 0.3333, 0.2249], ["Si", 0.8333, 0.6667, 0.2249], ["Si", 0.8333, 0.1667, 0.2249], ["C", 0.1667, 0.6667, 0.2389], ["C", 0.3333, 0.0, 0.2389], ["C", 0.1667, 0.1667, 0.2389], ["C", 0.3333, 0.5, 0.2389], ["C", 0.5, 0.8333, 0.2389], ["C", 0.5, 0.3333, 0.2389], ["C", 0.6667, 0.6667, 0.2389], ["C", 0.8333, 0.0, 0.2389], ["C", 0.6667, 0.1667, 0.2389], ["C", 0.8333, 0.5, 0.2389], ["C", 0.0, 0.8333, 0.2389], ["C", 0.0, 0.3333, 0.2389], ["H", 0.1667, 0.6667, 0.2628], ["H", 0.3333, 0.0, 0.2628], ["H", 0.1667, 0.1667, 0.2628], ["H", 0.3333, 0.5, 0.2628], ["H", 0.5, 0.8333, 0.2628], ["H", 0.5, 0.3333, 0.2628], ["H", 0.6667, 0.6667, 0.2628], ["H", 0.8333, 0.0, 0.2628], ["H", 0.6667, 0.1667, 0.2628], ["H", 0.8333, 0.5, 0.2628], ["H", 0.0, 0.8333, 0.2628], ["H", 0.0, 0.3333, 0.2628], ["O", 0.7318, 0.5179, 0.9031], ["Y", 0.0219, 0.3537, 0.6803], ["O", 0.197, 0.7005, 0.8121], ["O", 0.9759, 0.0954, 0.9039], ["O", 0.3319, 0.1478, 0.6492], ["O", 0.3906, 0.1623, 0.82], ["O", 0.6748, 0.1929, 0.7665], ["Y", 0.1814, 0.1632, 0.6798], ["O", 0.5099, 0.0072, 0.6484], ["O", 0.1626, 0.7071, 0.9119], ["O", 0.9694, 0.7439, 0.7645], ["O", 0.524, 0.0085, 0.7136], ["O", 0.9992, 0.0085, 0.711], ["O", 0.8542, 0.7975, 0.9025], ["Y", 0.3822, 0.5502, 0.6767], ["Y", 0.5543, 0.3943, 0.81], ["Y", 0.9966, 0.2609, 0.8705], ["Y", 0.8093, 0.93, 0.9318], ["Y", 0.6005, 0.9375, 0.8604], ["O", 0.1823, 0.3409, 0.6484], ["O", 0.5052, 0.5167, 0.964], ["O", 0.9928, 0.5114, 0.9618], ["Y", 0.1712, 0.1647, 0.9327], ["O", 0.0051, 0.0009, 0.6488], ["O", 0.865, 0.2004, 0.7133], ["Mg", 0.35, 0.4491, 0.8715], ["O", 0.1613, 0.337, 0.9616], ["Y", 0.136, 0.6485, 0.7515], ["O", 0.3312, 0.9725, 0.7671], ["O", 0.8191, 0.6822, 0.9641], ["O", 0.8316, 0.666, 0.6486], ["O", 0.3121, 0.114, 0.7102], ["O", 0.1681, 0.189, 0.7593], ["O", 0.6865, 0.7997, 0.757], ["Y", 0.6801, 0.1578, 0.68], ["Y", 0.3374, 0.9567, 0.6813], ["O", 0.2133, 0.3675, 0.705], ["O", 0.8482, 0.0794, 0.7762], ["Y", 0.3452, 0.4226, 0.7485], ["O", 0.3499, 0.3376, 0.9071], ["Mg", 0.3624, 0.9568, 0.8109], ["O", 0.544, 0.4019, 0.7604], ["O", 0.7288, 0.6451, 0.8102], ["O", 0.3646, 0.434, 0.801], ["Y", 0.4943, 0.1833, 0.7429], ["Y", 0.0095, 0.6627, 0.6804], ["O", 0.3203, 0.6137, 0.7586], ["Y", 0.6103, 0.9602, 0.7578], ["Y", 0.3779, 0.6485, 0.8071], ["O", 0.7834, 0.8893, 0.8506], ["Y", 0.7031, 0.1763, 0.9325], ["O", 0.0422, 0.2996, 0.8224], ["O", 0.6769, 0.328, 0.7099], ["O", 0.6611, 0.8234, 0.65], ["O", 0.3765, 0.9237, 0.8579], ["Y", 0.9453, 0.6408, 0.8096], ["O", 0.1693, 0.8072, 0.713], ["O", 0.4999, 0.4894, 0.6475], ["Mg", 0.973, 0.1362, 0.7403], ["O", 0.3224, 0.6725, 0.9617], ["Y", 0.6914, 0.6549, 0.8651], ["O", 0.8239, 0.1281, 0.9641], ["O", 0.9961, 0.9999, 0.9635], ["Y", 0.8115, 0.8855, 0.8022], ["Y", 0.1373, 0.96, 0.7455], ["O", 0.851, 0.1774, 0.6492], ["O", 0.5486, 0.2028, 0.902], ["O", 0.6707, 0.3279, 0.9632], ["O", 0.3442, 0.1684, 0.9617], ["O", 0.6707, 0.3261, 0.6485], ["Y", 0.1914, 0.7009, 0.8643], ["O", 0.5287, 0.4139, 0.8582], ["O", 0.6477, 0.9675, 0.9087], ["O", 0.5364, 0.8883, 0.805], ["O", 0.9464, 0.4665, 0.7734], ["O", 0.9988, 0.499, 0.6483], ["Y", 0.8406, 0.264, 0.8034], ["O", 0.1614, 0.8291, 0.6486], ["Y", 0.726, 0.6298, 0.7482], ["Y", 0.8342, 0.855, 0.6788], ["O", 0.9905, 0.7118, 0.8575], ["O", 0.0144, 0.5066, 0.7121], ["O", 0.3252, 0.6752, 0.6492], ["O", 0.1793, 0.195, 0.8591], ["O", 0.7595, 0.1702, 0.8506], ["Y", 0.3706, 0.1651, 0.8701], ["O", 0.5051, 0.0084, 0.9625], ["O", 0.8276, 0.6705, 0.7042], ["O", 0.2038, 0.0055, 0.9024], ["O", 0.1486, 0.835, 0.9635], ["Y", 0.6512, 0.4761, 0.6796], ["O", 0.0324, 0.9589, 0.8156], ["O", 0.1853, 0.4846, 0.8809], ["O", 0.8913, 0.3479, 0.9031], ["Mg", 0.838, 0.3494, 0.7373], ["Y", 0.0137, 0.9454, 0.8683], ["Y", 0.1737, 0.2022, 0.8099], ["O", 0.5261, 0.5436, 0.7106], ["Y", 0.9368, 0.664, 0.9277], ["O", 0.4805, 0.6637, 0.8559], ["Y", 0.3173, 0.9214, 0.9319], ["Y", 0.7353, 0.3571, 0.8724], ["O", 0.7756, 0.4198, 0.8251], ["Y", 0.5423, 0.389, 0.9331], ["Y", 0.1566, 0.5093, 0.932]]}, "definitions": "The barrier for holes is the channel's valence edge less the insulator's, and that for electrons is the insulator's conduction edge less the channel's. By our own rule, the glass's valence edge passes over one filled level for every 20 anions, which in oxides usually puts it 0.2 to 0.7 eV under the highest, and with nitrogen can put it further. Its conduction edge passes over up to as many empty levels that are spread over fewer than ten atoms.", "run_times": ["r²SCAN and HSE06 on the channel's crystal (8 atoms): 8 s on 16 vCPUs (Intel Xeon).", "melt, quench and vibrations of the glass with PET-MAD, 6 runs (98 atoms): 1,147 to 1,421 s each on 4 vCPUs (AMD EPYC, Intel Xeon).", "r²SCAN relaxation of the glass in the DFT code, 6 runs (98 atoms): 162 to 300 s each on 16 vCPUs (AMD EPYC, Intel Xeon).", "levels of the glass in the DFT code, once with HSE06 and twice with dielectric-dependent PBE0, 6 runs (98 atoms): 188 to 278 s each on 16 vCPUs (AMD EPYC).", "melt and quench of the insulator on the channel with PET-MAD, 10 runs (273 atoms): 613 to 1,813 s each on 16 vCPUs (AMD EPYC, Intel Xeon).", "r²SCAN relaxation of the stack in the DFT code, 10 runs (369 atoms): 160 to 442 s each on 16 vCPUs (AMD EPYC, Intel Xeon)."]}